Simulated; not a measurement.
{"formula": "SnRuSe", "space_group": "P2_1/c", "property": "Mössbauer parameters", "of": {"nucleus": "119Sn"}, "method": {"name": "r²SCAN", "program": "dft", "known_error": "In our tests its isomer shifts missed 27 measured ones by 0.12 mm/s on average, and its splittings were typically a quarter off, and too large for tin(II)."}, "notes": ["The parameters are for atoms at rest. Velocities are for the γ ray of 23.87 keV. The splitting has the sign of eQVzz, for the excited level's tabulated quadrupole moment Q of −132 mb (Stone, IAEA, INDC(NDS)-0833, 2021).", "The isomer shift is against CaSnO₃ or SnO₂, from the density at the nucleus by a straight line that is fitted to the measured shifts of 27 sites. How well it ranks similar crystals hasn't been tested.", "Spin–orbit coupling is left out, which can move the gradients at and beside Sn. In our tests it moved some heavy elements' by next to nothing, and Bi's in Bi₂Se₃ by over half."], "structure": {"cell": {"a": 6.462, "b": 6.33, "c": 6.465, "beta": 112.68}, "sites": [["Sn", "4e", 0.1309, 0.1391, 0.3768], ["Ru", "4e", 0.3006, 0.5077, 0.3126], ["Se", "4e", 0.3476, 0.6352, 0.6793]], "relaxed_in": "r²SCAN", "starting_structure": "a calculated one from the Alexandria database"}, "values": {"sites": {"Sn": {"isomer_shift_mm_per_s": 2.23, "quadrupole_splitting_mm_per_s": -2.38, "Vzz_1e21_V_per_m2": 28.1, "asymmetry": 0.36, "Vzz_axis": "towards a neighbouring Se"}}}, "ground_state": {"method": "r²SCAN", "program": "dft", "energy_above_hull_meV_per_atom": 88, "magnetic_order": "none"}, "notes_on_the_results": {"notes": ["By Löwdin's projections, Sn's valence shell holds 1.52 s and 2.37 p electrons, of which the p orbital along the axis of Vzz holds 0.60 electrons, and the two across it 0.88 each on average. These counts move charge from anions to cations, so they compare only between sites with like neighbours, and to about 0.03 electron. In our tests such counts followed large changes of a gradient, but not always those of about 10%. In a few test crystals an s electron was worth about +3.6 mm/s of shift, and a p electron −0.4."]}, "run_times": {"this_property": ["r²SCAN single point with electric field gradients, 2 runs (12 atoms): 16 s (360 k-points) and 27 s (720 k-points) on 16 vCPUs (AMD EPYC).", "r²SCAN single point (12 atoms, 360 k-points): 22 s on 16 vCPUs (AMD EPYC).", "Together these used 17 vCPU-minutes."]}}